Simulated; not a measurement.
{"formula": "K3SiSe3", "space_group": "C2/m", "property": "effective masses", "method": {"name": "r²SCAN+rVV10 without spin–orbit coupling or phonons, as the bare bands' conductivity masses, averaged over each edge's carriers at 300 K", "program": "The DFT code and BoltzTraP2 26.3.1", "known_error": "In our tests against HSE06 with spin–orbit coupling, r²SCAN's mean masses were 8% off for the electrons of 12 semiconductors and 13% off for the holes of nine, which were mostly too light."}, "notes": ["A carrier's mass is the harmonic mean over directions.", "The distance to the next band is the least at one k-point, among the states within 0.1 eV of the edge.", "Coordinates of k are in the reciprocal axes of the conventional cell.", "The remaining notes are on the crystal's structure and ground state.", "The gap in r²SCAN+rVV10 is typically 20 to 30% too narrow, by our tests."], "caution": "The crystal's structure or ground state is in some doubt; see the notes after the results.", "values": {"electron_mass_mₑ": 0.6, "electron_masses_by_direction_mₑ": {"along b": 0.41, "at 5° from [10−1]": 0.42, "at 10° from [101]": 5.8}, "electron_density_of_states_mass_mₑ": 1.5, "effective_density_of_conduction_states_at_300_K_per_cm3": 4.6e+19, "conduction_bottom_at": "near k = (0.07, 0, 0.05)", "distance_to_the_next_conduction_band_eV": 0.47, "hole_mass_mₑ": 1.6, "hole_masses_by_direction_mₑ": {"at 7° from the normal to the ab plane": 0.9, "along b": 1.9, "at 7° from a": 4.1}, "hole_density_of_states_mass_mₑ": 3.5, "effective_density_of_valence_states_at_300_K_per_cm3": 1.6e+20, "valence_top_at": "near k = (0.58, 0, 0.14)", "distance_to_the_next_valence_band_eV": 0.0}, "structure": {"cell": {"a": 8.934, "b": 12.675, "c": 8.303, "beta": 116.54}, "sites": [["K", "4e", 0.25, 0.25, 0], ["K", "4h", 0, 0.1645, 0.5], ["K", "4i", 0.2846, 0, 0.3179], ["Si", "4i", 0.3871, 0, 0.852], ["Se", "4i", 0.1369, 0, 0.8672], ["Se", "8j", 0.0961, 0.3526, 0.297]], "relaxed_in": "r²SCAN+rVV10", "starting_structure": "a calculated one, made by putting other elements into a structure from the Materials Project or the Crystallography Open Database and relaxing it with the learned potential PET-OMat"}, "ground_state": {"method": "r²SCAN+rVV10", "program": "dft", "energy_above_hull_meV_per_atom": 0, "magnetic_order": "none"}, "notes_on_the_results": {"notes": ["The remaining notes are on the crystal's structure and ground state.", "Learned potentials relaxed some other structures of this formula and put them higher, and DFT didn't calculate them, so one may still be lower."]}, "run_times": {"this_property": ["r²SCAN+rVV10 single point with band energies, 6 runs (14 atoms, 3×3×3 k-mesh): from 11 s (bands at 44 k-points) to 31 s (bands at 320 k-points) on 16 vCPUs (AMD EPYC), summing to 2.0 min.", "r²SCAN+rVV10 single point with band energies (14 atoms, 3×3×3 k-mesh, bands at 2 k-points): 7 s on 4 vCPUs (AMD EPYC).", "BoltzTraP2, band interpolation and Boltzmann transport (14 atoms, 6 bands, 694 irreducible k-points): 26 s on 4 vCPUs (AMD EPYC).", "Together these used 34 vCPU-minutes."]}}